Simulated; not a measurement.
{"material": "amorphous Si₄₁Ge₁₇Te₄₂", "nominal_atomic_percent": {"Ge": 17.0, "Si": 41.0, "Te": 42.0}, "how_its_cells_were_made": "A learned potential (a NEP) cooled 6 melts of about 100 atoms (starting temperature 1200 K) at 0.7 K/ps, under 0.3 GPa, and another, PET-MAD, annealed them. VASP, in r²SCAN+rVV10 without spin, then relaxed each glass's atoms and volume at 0 K. The melts were cooled under a load, which was chosen to bring six trial glasses near their measured densities. So fast a quench leaves more disorder than a real glass has, and the composition may really crystallise or unmix.", "cell": "Number 6 of 6. One cell's values scatter about the glass's.", "atoms_in_the_cell": {"Ge": 17, "Si": 41, "Te": 42}, "structure": {"method": "A learned potential's quench, last relaxed in r²SCAN+rVV10 by our DFT code.", "cubic_cell_side_angstrom": 14.28, "positions_angstrom": {"Ge": [[4.86, 11.99, 11.79], [4.02, 0.33, 4.42], [7.12, 6.97, 10.57], [2.2, 14.04, 6.08], [13.31, 3.53, 11.05], [8.23, 6.13, 8.6], [2.59, 6.37, 3.23], [2.83, 4.19, 4.41], [9.54, 3.73, 5.61], [13.22, 1.24, 10.0], [2.29, 12.52, 8.19], [9.06, 3.64, 11.19], [3.83, 8.2, 11.69], [12.04, 3.35, 4.64], [6.1, 1.48, 5.09], [0.56, 6.75, 13.36], [6.5, 1.87, 13.46]], "Si": [[10.6, 6.61, 8.96], [1.44, 3.97, 6.36], [13.49, 6.63, 1.07], [8.62, 3.71, 8.83], [5.0, 4.46, 5.3], [7.83, 5.41, 12.26], [8.64, 1.56, 12.32], [8.75, 6.6, 14.04], [13.52, 9.54, 8.32], [5.58, 13.09, 1.19], [2.35, 9.57, 10.32], [8.99, 13.66, 11.52], [11.18, 3.87, 14.01], [7.03, 11.26, 1.16], [9.46, 9.92, 12.31], [13.19, 4.27, 0.8], [11.21, 4.51, 11.79], [0.05, 9.21, 10.48], [13.47, 10.82, 11.91], [5.82, 9.4, 0.38], [11.93, 8.35, 0.6], [2.38, 5.1, 8.36], [4.1, 13.25, 13.67], [2.7, 11.92, 10.57], [2.9, 9.03, 8.07], [5.26, 6.57, 6.14], [0.94, 1.69, 6.79], [8.05, 1.38, 8.32], [4.78, 6.59, 10.2], [10.41, 7.98, 13.14], [5.57, 9.74, 12.35], [2.84, 7.44, 13.77], [11.36, 6.78, 11.28], [12.75, 13.27, 4.74], [10.43, 11.39, 3.32], [7.5, 9.32, 11.09], [0.88, 12.54, 12.04], [7.5, 7.07, 6.53], [6.87, 12.9, 10.72], [3.91, 6.93, 8.06], [13.71, 7.16, 11.29]], "Te": [[4.07, 10.95, 7.0], [1.78, 12.65, 0.18], [0.34, 7.74, 3.02], [7.44, 9.43, 5.97], [14.08, 0.48, 12.44], [11.06, 11.71, 5.79], [14.2, 5.52, 9.39], [13.65, 10.12, 0.06], [7.08, 0.78, 1.52], [2.85, 2.06, 2.86], [4.95, 2.73, 7.13], [3.79, 4.24, 10.35], [4.31, 12.32, 3.24], [11.29, 8.51, 7.44], [0.84, 12.58, 4.39], [10.96, 8.93, 2.88], [12.69, 1.17, 6.25], [7.02, 7.41, 1.41], [4.45, 8.03, 4.23], [3.32, 5.38, 0.96], [10.57, 1.44, 13.97], [3.34, 9.41, 1.02], [13.57, 5.19, 5.76], [0.74, 4.02, 13.2], [13.39, 2.46, 2.54], [8.97, 11.85, 13.93], [1.51, 1.43, 9.23], [9.75, 5.01, 1.46], [13.83, 12.1, 8.28], [3.99, 1.33, 12.9], [8.2, 0.29, 6.03], [6.73, 3.62, 3.67], [10.02, 0.14, 9.25], [5.83, 4.4, 13.33], [11.8, 13.33, 2.39], [9.23, 6.29, 4.88], [11.05, 4.09, 8.04], [5.9, 0.58, 9.44], [0.85, 8.48, 6.7], [11.18, 11.1, 10.79], [7.45, 10.94, 9.16], [7.94, 11.78, 3.48]]}}, "density": {"method": "The volume that VASP's r²SCAN+rVV10 gave after the learned potential's quench.", "known_error": "It was about 4% under the measured density in 32 chalcogenide glasses and films.", "g_per_cm3": 4.42}, "thermal_conductivity": {"method": "Calculated by the harmonic theory of Allen and Feldman, in r²SCAN+rVV10 without spin, by our plane-wave PAW DFT code. That relaxed the cell's atoms again at its volume, to 0.003 eV/Å, and found its force constants by perturbation theory, at 300 eV and Γ. They were interpolated to 4×4×4 wavevectors. The long-ranged forces of the Born charges are left out in this cell, where the filled and empty levels at that k-point, which may be a defect's, lie within 0.5 eV, and the levels there are smeared by 0.05 eV. A mode's diffusivity sums its couplings to the others by the heat flux, and we gave that sum's delta function a Gaussian's standard deviation of 0.49 meV, which is four spacings of the lower half of the modes. The modes have Bose–Einstein statistics, and the structure is frozen at every temperature. Anharmonicity, the long free paths of sound waves, any electrons' heat and a film's interfaces are left out.", "known_error": "It usually reads low, and it failed its check on changes. For about 35 chalcogenide glasses and films at room temperature, it gave a median of about 0.75 of the measured value, and 0.6 to 1.15 for eight in ten. Most bulk selenides read about 0.7, as did Ge₂Sb₂Te₅, the best-measured film, while one laboratory's films and two Te-rich glasses mostly read high. It followed the changes among bulk Ge–Ga–Se glasses, but among like tellurides it did worse than assuming none. Other temperatures are unchecked, and many such glasses soften or crystallise below 600 K.", "at_300_k_w_per_m_k": 0.161, "along_x_y_and_z_at_300_k_w_per_m_k": [0.175, 0.168, 0.141], "by_temperature_w_per_m_k": {"100 K": 0.14, "150 K": 0.151, "200 K": 0.157, "250 K": 0.159, "300 K": 0.161, "400 K": 0.163, "500 K": 0.164, "600 K": 0.164}}, "run_times": ["r²SCAN+rVV10 relaxation, perturbation theory and Allen–Feldman sums in our DFT code (100 atoms): 785 s on 16 vCPUs (AMD EPYC)."]}